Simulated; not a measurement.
{"formula": "PtSnSe", "space_group": "Pca2_1", "property": "point defect", "of": {"defect": "interstitial H"}, "method": {"name": "DD-RSH-CAM supercell at one k-point, with the atoms held where r²SCAN left them after a search in PBEsol, and corrected for its size", "program": "VASP 6.6.1, with our DFT code for the band gap and the permittivities, and pydefect 0.10.1 for the correction", "known_error": "Hydrogen's levels were 0.13 eV from measured ones on average in eight semiconductors."}, "notes": ["Charges from +1 to −1 were calculated, in a supercell of 48 atoms whose images lie 10.9 Å apart. There, at one mean-value k-point, away from Γ, VASP relaxed twelve defect structures with PBEsol, and then, with r²SCAN, the best at each charge that the defect held. A relaxation stops, often at its first step in the second functional, once it is predicted to gain under 4 meV more in the first or 8 meV in the second, and that gain is counted. One that runs out of steps may have up to 50 meV left. The size correction (after Kumagai and Oba) uses a static permittivity of 25 to 29 by axis.", "This method can miss carriers that trap themselves on low-spin Co in its oxides, so it may miss one on Pt here, and a shallow level may in truth be deep.", "Only its likeliest places were calculated, so a lower one may have been missed. Only the nearest neighbours are listed, so longer bonds may be left out.", "A shallow level's depth isn't the hybrid's own, since the model takes its mass and permittivity from the study in r²SCAN."], "caution": "Some of these results are doubtful; see the notes after them.", "structure": {"cell": {"a": 6.319, "b": 6.335, "c": 6.297}, "sites": [["Pt", "4a", 0.0009, 0.2457, 0], ["Sn", "4a", 0.1207, 0.6276, 0.1201], ["Se", "4a", 0.1223, 0.1286, 0.3783]], "relaxed_in": "r²SCAN", "starting_structure": "a calculated one from the Materials Cloud three-dimensional crystals database, as copied in the data set Massive Atomic Diversity"}, "values": {"host_band_gap_eV": 0.46, "stable_charges": [1, 0], "transition_levels": [{"charges": "+1/0", "above_valence_band_eV": 0.46, "below_conduction_band_eV": 0.0, "kind": "shallow donor"}]}, "ground_state": {"method": "r²SCAN", "program": "our DFT code", "energy_above_hull_meV_per_atom": 0, "magnetic_order": "none"}, "notes_on_the_results": {"notes": ["VASP then ran DD-RSH-CAM on two of the defect's structures and on the perfect cell, with the atoms held. Those are the states that were stable in r²SCAN or might become so, and the hybrid hasn't tested any other charge. The valence-band top is the perfect cell's highest level, moved by r²SCAN's step from its k-point to the true top, and the gap of 0.5 eV is DD-RSH-CAM's by our DFT code. These values leave out spin–orbit coupling, which hardly changes the ground state's gap. DD-RSH-CAM's share of exact exchange falls from 100% at short range to 5% at long range, which is the inverse of the crystal's electronic permittivity, and is half way between at 0.4 Å. Where a band edge is made of d levels whose shell isn't full, DD-RSH-CAM's gap can be far too wide: by 1 to 3 eV in the monoxides from MnO to NiO (Liu et al., 2020, J. Phys.: Condens. Matter 32, 015502). In our tests it is 0.7 eV too wide in TiO₂, whose shell is empty, and in LiCoO₂, whose cobalt has no moment, it is 6.5 eV where HSE06 gives 4.2.", "As the Fermi level rises through the gap, the defect's charge goes from +1 to 0. (+1/0) is shallow: no deeper state of its electron was found, and a hydrogen-like model with a calculated band mass of 0.18 free-electron masses binds it by under 0.01 eV. No negative state was found to be stable in the gap.", "Counting from the valence-band top, the study from r²SCAN's energies, in HSE06's gap of 0.6 eV, has (+1/0) shallow, under 0.01 eV from the conduction-band bottom by a hydrogen-like model.", "At a charge of +1, it has 1 Pt at 1.56 Å.", "In DD-RSH-CAM some of the charge is in a band at a charge of 0, so that state is left out.", "These further numbers aren't settled. A state at a charge of 0 isn't counted, since some of the charge is in a band. If it is counted, then by DD-RSH-CAM's own states, at +1 and 0, (+1/0) lies 0.25 eV inside the conduction band. The energy of so spread an electron depends on the cell. At its one k-point, the perfect crystal's lowest empty level lies 0.47 eV above the conduction-band bottom, and the electron gains up to 0.10 eV by exchange with itself.", "The remaining notes are on the crystal's structure and ground state.", "In r²SCAN, a gap as narrow as this crystal's is often half the real one, or less."]}, "run_times": {"this_property": ["Our DFT code, r²SCAN DFPT permittivity and Born charges with their ground state (12 atoms, 150 k-points, 576-point k-mesh for the density and further k-points of its own for the field's response): 4.1 min on 16 vCPUs (AMD EPYC).", "Our DFT code, RPA@r²SCAN dielectric matrix at one q-point with its ground state (12 atoms, 2 k-points, 1,052 empty bands, 150 eV screening cutoff): 22 s on 16 vCPUs (AMD EPYC).", "Our DFT code, DD-RSH-CAM single point, 2 runs (12 atoms, 54 k-points): 90 s to 1.7 min each on 16 vCPUs (AMD EPYC).", "Our DFT code, DD-RSH-CAM's screened stand-in single point with band energies, 2 runs (12 atoms, 54 k-points): 2.2 min (bands at 1 k-point) and 3.1 min (bands at 6 k-points) on 16 vCPUs (AMD EPYC).", "Our DFT code, r²SCAN single point (12 atoms, 36 k-points): 12 s on 4 vCPUs (AMD EPYC).", "Our DFT code, HSE06 single point with band energies, 2 runs (12 atoms, 54 k-points): 1.8 min (bands at 1 k-point) and 2.9 min (bands at 6 k-points) on 16 vCPUs (AMD EPYC).", "Our DFT code, HSE06 single point (12 atoms, 54 k-points): 75 s on 16 vCPUs (AMD EPYC).", "Our DFT code, r²SCAN single point with band energies (12 atoms, 5×5×5 k-mesh, bands at 4 k-points): 19 s on 4 vCPUs (AMD EPYC).", "Our DFT code, r²SCAN DFPT Γ-point phonons, permittivity and Born charges with their ground state (12 atoms, 150 k-points, 576-point k-mesh for the density and further k-points of its own for the field's response): 5.6 min on 16 vCPUs (AMD EPYC).", "pydefect, finite-size charge corrections, 13 runs: 2 to 3 s each on 4 vCPUs, summing to 29 s.", "Its runs, timed or not, include those on the perfect crystal, and the semilocal search for the defect's structures."]}}